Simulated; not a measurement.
{"step": "CHC(O)CHO* + O* → CHC(O)CO* + OH*", "face": "Cu(111)", "about": "Part of a network of reactions for the thermal atomic layer deposition of Cu on itself. The slab was cut from the crystal at rev-vdW-DF2's lattice (a = 3.608 Å), and is 6.2 Å thick, with its lowest 50% of atoms held. In rev-vdW-DF2's tests of this slab with Cl, CO and an adatom, a finer k-mesh than the energies' moved an energy of adsorption by up to 0.02 eV (1.4%), a wider cell (where the site was the same) by 0.03 eV (2.2%), and more held layers by 0.04 eV (3.0%), where the percentages are of those energies' mean size.", "method": "Plane-wave PAW DFT in our DFT code. rev-vdW-DF2 made the structures and vibrations, from starts that learned potentials proposed, and r²SCAN+rVV10, optB88-vdW and RPBE are single points on those structures. optB88-vdW is close kin to rev-vdW-DF2, so their agreement shows little, and RPBE has no dispersion, so it binds large fragments too weakly. A star marks what is adsorbed. Each fragment is alone in its cell on a clean face, where a film that grows is crowded and rough. Energies are electronic, with no zero-point energy unless they say so. The slab is Cu64, with its lowest 32 atoms held, in a cell of 0.90 nm² by 25 Å, with a dipole correction. Its k-mesh is 2×2 shifted for structures and 4×4 shifted for energies, which are extrapolated from a Gaussian smearing of 0.2 eV. Each energy had a search for lower electronic states. rev-vdW-DF2's also tested for a magnet, and the other methods have spin only where it found one. Wavenumbers are with the slab held still, so by the reduced mass the stretch of a bond to one of its atoms is too low, by up to about half where that atom is much the lighter. Reactants and products are each at their lowest found, and apart, from runs that aren't among those timed here. Atoms count as bonded within 1.22 times the sum of their covalent radii plus 0.1 Å, and hollows of different stacking aren't told apart.", "search": "The learned potential PET-MAD began 18 scans and 40 guesses with the bonds half made, and refined the lowest, which it also tried at 24 other places. Another learned potential climbed from 32 copies of the lowest tops. DFT tried 4 of the lowest paths, and a lower one may exist. Moves between sites and conformers are taken to be faster than the step. One calculator jumped between all these structures, which is the likely cause of any warning on its trajectory's energy.", "known_errors": ["Against 15 barriers of small molecules on Ru, Rh, Ir and NiAl, derived from measurements (three are those of functionals that match molecular beams, one of them RPBE), the mean absolute error was 0.41 eV (46% of the mean size) in rev-vdW-DF2, 0.50 (55%) in r²SCAN+rVV10, 0.35 (39%) in optB88-vdW and 0.16 (18%) in RPBE. On average rev-vdW-DF2 put the 7 from the gas 0.56 eV (77%) too low, the 5 splittings on the surface 0.29 eV (31%) too low and the 3 recombinations 0.28 eV (22%) too high. In rev-vdW-DF2, 29 differences between them of over 0.2 eV (0.87 on average) were 58% off, and 86% had the right sign. So rev-vdW-DF2 missed our pass mark (0.2 eV and 25%, with differences under 50% off and 85% right in sign). RPBE met it. Trends between faces are barely tested. No measured case had a halogen, a precursor or a large ligand, or was on Mo or a silicide.", "A random 162 steps were searched again on PET-MAD alone, about three times as hard and from another seed. In rev-vdW-DF2 its top was over 0.1 eV lower (about 14% of a typical barrier) in 24, and that much higher in 11. Only 10 of the lower ones were converged saddles that lead to the products, and those were at most 0.5 eV lower.", "As a test of the program alone, VASP made r²SCAN+rVV10 single points on the same structures for 1099 steps of smaller fragments without spin. Its barriers differed from our DFT code's by a mean 0.004 eV (0.6% of their mean size), and by at most 0.03."], "outcome": "The top is a saddle that was converged on DFT's forces, with a negative curvature along its mode. DFT relaxations from its two sides gave the structures before and after it. Those could stop at 0.05 eV/Å, so either may be a shelf and no true minimum.", "top_above_the_reactants_eV": {"rev-vdW-DF2": 0.86, "r²SCAN+rVV10": 0.96, "optB88-vdW": 0.89, "RPBE": 1.0, "range": "0.14 eV, 15% of their mean size (0.10 eV without RPBE)"}, "reaction_energy_eV": {"rev-vdW-DF2": 0.02, "r²SCAN+rVV10": 0.05, "optB88-vdW": 0.07, "RPBE": 0.05, "range": "0.05 eV, of values near zero (0.05 eV without RPBE)", "signs": "too near zero to tell"}, "rates": {"about": "By transition-state theory, at kT/h over the highest in free energy of the top and the two sides, with no tunnelling, diffusion or count of equivalent paths. Where two fragments meet, a constant is per site, and is to be multiplied by both coverages. The adsorbate's atoms vibrate harmonically on a rigid slab, with imaginary modes and those under 50 cm⁻¹ raised to that, which understates the entropy of what is loosely bound.", "°C": [200, 300, 400], "forward": {"rev-vdW-DF2_zero_point_change_to_the_top_eV": -0.18, "rev-vdW-DF2_prefactor_over_the_top_at_300_°C_per_s": "5.7e+12", "log10_rate_constant_per_s": {"rev-vdW-DF2": [5.4, 6.8, 7.7], "r²SCAN+rVV10": [4.4, 5.9, 7.0], "optB88-vdW": [5.1, 6.5, 7.5], "RPBE": [3.9, 5.5, 6.7], "range": [1.5, 1.3, 1.0], "range_without_RPBE": [1.0, 0.9, 0.7]}}, "backward": {"rev-vdW-DF2_zero_point_change_to_the_top_eV": -0.13, "rev-vdW-DF2_prefactor_over_the_top_at_300_°C_per_s": "1.7e+12", "log10_rate_constant_per_s": {"rev-vdW-DF2": [4.7, 6.0, 6.9], "r²SCAN+rVV10": [3.9, 5.4, 6.4], "optB88-vdW": [4.8, 6.1, 7.0], "RPBE": [3.4, 5.0, 6.0], "range": [1.4, 1.1, 1.0], "range_without_RPBE": [0.9, 0.7, 0.6]}}}, "in_rev-vdW-DF2": {"apart": {"CHC(O)CHO*": "C to 3 Cu; O to 1 Cu", "O*": "O to 3 Cu", "CHC(O)CO*": "C to 3 Cu; C to 1 Cu", "OH*": "O to 3 Cu"}, "along_the_path": {"before": {"eV_against_the_top_on_the_structures_mesh": -0.79, "parting_C5–H6_Å": 1.12, "forming_H6–O8_Å": 4.37, "bonded": "C to 3 Cu; O to 1 Cu; O to 3 Cu"}, "top": {"eV_against_the_top_on_the_structures_mesh": 0.0, "parting_C5–H6_Å": 1.42, "forming_H6–O8_Å": 1.21, "bonded": "C to 2 Cu; O to 1 Cu; O to 3 Cu"}, "after": {"eV_against_the_top_on_the_structures_mesh": -0.61, "parting_C5–H6_Å": 4.02, "forming_H6–O8_Å": 0.97, "bonded": "C to 2 Cu; O to 1 Cu; O to 3 Cu"}}, "at_the_top": {"bonds_to_the_slab_Å": {"C1–Cu(s)": [2.02, 2.06], "O4–Cu(s)": [1.99], "O8–Cu(s)": [1.96, 1.97, 2.05]}, "own_bonds_Å": {"C1–H2": 1.1, "C1–C3": 1.41, "C3–O4": 1.28, "C3–C5": 1.54, "C5–O7": 1.19, "H6–O8": 1.21}, "bader_charge_e": -1.47, "bader_charges_e": {"C1": -0.4, "H2": 0.05, "C3": 0.72, "O4": -1.1, "C5": 0.89, "H6": 0.41, "O7": -1.03, "O8": -1.01}, "work_function_eV": {"clean": 5.02, "with_it": 5.5}, "d_band_centre_of_the_bonded_atoms_when_clean_eV": -2.44, "largest_move_of_a_slab_atom_Å": 0.18, "wavenumbers_cm-1": "1222i 52 100 120 143 218 265 301 313 343 420 489 508 534 678 714 739 1014 1060 1123 1253 1377 1790 2973", "structure_Å": "C1 0.00 0.00 1.61; H2 -0.73 0.56 2.21; C3 1.28 -0.05 2.19; O4 2.26 -0.83 1.91; C5 1.71 1.14 3.07; H6 2.66 1.80 2.26; O7 1.33 1.51 4.14; O8 3.28 2.23 1.31; Cu(s) -0.42 -1.36 0.17; Cu(s) 0.81 0.92 -0.05; Cu(s) 2.21 -1.44 0.02; Cu(s) 4.73 3.08 0.14; Cu(s) 3.47 0.79 -0.02; Cu(s) 2.09 3.12 0.04"}}, "run_times": ["a search for a fragment's poses with the learned potential PET-MAD (71 atoms): 702 s on 16 vCPUs (AMD EPYC).", "a search for a step's saddles with the learned potential PET-MAD (72 atoms): 702 s on 16 vCPUs (AMD EPYC).", "rev-vdW-DF2 search for a saddle and its ends in our DFT code, with the learned potential PET-MAD choosing the steps, 2 runs (72 atoms): 416 to 712 s each on 16 vCPUs (AMD EPYC, Intel Xeon).", "rev-vdW-DF2 relaxation of a slab in our DFT code (64 atoms): 33 s on 16 vCPUs (AMD EPYC).", "rev-vdW-DF2 single point on a slab in our DFT code, with a search for lower electronic states, 3 runs (64 to 72 atoms): 22 to 837 s each on 16 vCPUs (AMD EPYC, Intel Xeon).", "r²SCAN+rVV10 single point on a slab in our DFT code, with a search for lower electronic states, 2 runs (64 to 72 atoms): 198 to 210 s each on 16 vCPUs (AMD EPYC).", "optB88-vdW single point on a slab in our DFT code, with a search for lower electronic states, 2 runs (64 to 72 atoms): 56 to 73 s each on 16 vCPUs (AMD EPYC, Intel Xeon).", "RPBE single point on a slab in our DFT code, with a search for lower electronic states, 2 runs (64 to 72 atoms): 50 to 64 s each on 16 vCPUs (AMD EPYC).", "searches for saddles and their ends with a learned potential, and not DFT (72 atoms): 10 s on one shared H100.", "rev-vdW-DF2 force constants of an adsorbate by finite differences in our DFT code, 2 runs (72 atoms): 296 to 399 s each on 16 vCPUs (AMD EPYC, Intel Xeon)."]}